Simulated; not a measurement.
{"film": "RuAl", "face": "RuAl(100)", "precursor": "Ru(chd)(CO)3", "co_reactants": ["AlCl3", "H2"], "abbreviations": {"chd": "1,3-cyclohexadiene, C6H8", "C6H6": "benzene, C6H6"}, "about": "A calculated cycle of thermal atomic layer deposition (ALD), in growth on one face of the film itself, so it says nothing of nucleation on another material. Its values are calculated, and use a measurement only where they say so. The precursor and the process may never have been tried, and volatility wasn't calculated. * marks an adsorbed species, (g) a gas and (s) a solid. Formulas show which atoms are joined, and no multiple bonds.", "caveat": "In rev-vdW-DF2's tests of this slab with Cl, CO and an adatom, a finer k-mesh than the energies' moved an energy of adsorption by up to 0.02 eV (0.9%), a wider cell (where the site was the same) by 0.02 eV (0.9%), and more held layers by 0.02 eV (1.2%), where the percentages are of those energies' mean size.", "series": ["Thermal ALD on RuAl(100) with AlCl3 and then H2, in which the metal's precursor changes", "Thermal ALD on RuAl(100) from Ru(chd)(CO)3, in which the co-reactant changes", "Thermal ALD from Ru(chd)(CO)3 and AlCl3 and then H2, in which the film or its face changes"], "conditions": "Ru(chd)(CO)3 at 10 Pa for 2 s, then AlCl3 at 100 Pa for 10 s, then H2 at 100 Pa for 10 s, each followed by 5 s in vacuum. Single AlCl3 units are in equilibrium with larger molecules, which are taken to land as such units with no barrier.", "method": {"slab": "The slab was cut from the crystal at rev-vdW-DF2's lattice (a = 2.993 Å), and is 8.8 Å thick, with its lowest 57% of atoms held and Al outermost. In rev-vdW-DF2 it had the lowest surface energy of 8 endings of 5 low-index faces that aren't polar, each in its smallest cell, at chemical potentials midway between those of the film's equilibria with its two neighbouring solids.", "dft": "Plane-wave PAW DFT in our DFT code. Each adsorbed fragment and each step was calculated alone on a slab about 11 to 14 Å wide. Learned potentials proposed poses and paths, and rev-vdW-DF2 gave the structures and the adsorbates' harmonic vibrations. r²SCAN+rVV10, optB88-vdW and RPBE are single points on those. optB88-vdW is close kin to rev-vdW-DF2, so their agreement shows little. RPBE has no dispersion, and can leave a molecule unbound on those structures, which acts as a false barrier to its landing, so its kinetics means little for bulky precursors.", "network": "The steps were listed by rule: the loss of each ligand, the scissions of small fragments, chosen transfers of H and of ligands, and the ways to volatile products. A step outside that list may be faster. A metal complex or silane that any of our cycles doses is taken only in the pose in which it lands, even where a step makes it on the face. Some have a form that is lower by 0.2 to about 2 eV, so such a step can be far too slow. A larger ligand breaks down only by the one or two routes that a rough search with the learned potential PET-MAD found easiest, and takes H in one order. That choice matters: for one Ru precursor, adding other cycles' carbon fragments cut the growth 7 to 600 times, and the precursor's own deposition thousands of times. The co-reactant by itself runs on all this cycle's steps, which depend on the precursor's ligands, so its own deposit, and whether growth counts as self-limited, can differ greatly between cycles on one face.", "rates": "Harmonic transition-state theory, on the adsorbates' own modes less a saddle's lowest, with those under 50 cm⁻¹ raised to that, and ideal gases with their full entropy. There's no tunnelling, and equivalent paths count once. Diffusion and a molecule's landing in its adsorbed state are assumed to have no barrier. An atom joins or leaves a solid, with no barrier, as a bare adatom. On a flat face a lone one usually lies well above the solid, so the last ligand may leave more easily at a real step or island. A metal atom can also do so with one of the face's O, as at a kink, and in a further run with one halogen. Either can give etching, which may or may not be real. Where DFT's layers of a compound film's own elements, or of Al or Zn, gather into islands, atoms also pass straight between those and the solids, which can speed etching as well as growth, though a step's values are a lone adatom's. Other atoms first have to leave theirs.", "simulation": "Our own mean-field rate equations, with 15 sites a nm² and nothing fitted to measurements, ran from the clean face for up to 100 cycles. Residues can go on building up for thousands, so even a growth that isn't marked as still changing may later fall, or stop. By-products never return, one with a metal, Si or B but no C or H leaves no faster than its vapour pressure in that functional allows (where it isn't also a reactant, and the calculated solids and 100 Pa of O2 can make it up; RPBE's is often many powers of ten above the others', and can give false etching), and the face keeps its structure. In a cycle, residues stay on top and block the face, and a solid that their chemical potentials favour is only noted. The precursor was also run by itself, on the steps that all its cycles on this face share, and once more with its metal's carbides, nitrides, oxides and phosphides free to grow and one atomic layer of the film within reach. Any carbon of its own can also become graphite, with no barrier, in a third such run, and in no other. In those three its own O, and its N except on a nitride, are crowded as its other fragments are. No other solid has a surface of its own, so the model can miss the growth of an oxide that ends a real window. The cycles ended sooner only where they repeated exactly, or were very slow to integrate. Any others are marked as still changing if their deposit varied by over 5% plus 0.005 atoms a nm² in the last 30, unless they swing. A swing's mean can depend on the time steps. The metal and each calculated compound of the film's two elements can grow, with no barrier to nucleation or to mixing, though a bare metal atom reaches a compound only through its pure solid, and one atomic layer of the earlier film can react in each cycle, or in the whole of a reactant's run by itself. Many windows rest on that depth. Bare foreign adatoms that are under 1e-20 a site name no solid, unless the face also holds islands of them, or bare carbon chains. A gas whose solids weren't calculated is assumed to have another halide's vapour pressure: RuCl3 takes RuI3's. In rev-vdW-DF2 at 300 °C, 37 pairs of one metal's like chlorides, bromides and iodides, of which at least one was under 100 Pa, differed by a mean 0.8 powers of ten (6% of the free energy of vaporisation), and Mo's and Rh's fluorides by up to 4.", "crowding": "A fragment's binding weakens as in DFT's layers of it, or of one with the same two or more atoms other than H, and steeply beyond the densest, which a small cell can make too sharp for a large ligand. Any other, and NH3, is raised by the layer's spreading pressure times its van der Waals footprint, and if it's volatile by at most its binding. Any attraction in DFT's layers is left out, unless single atoms gather into islands. A gas with a calculated vapour pressure counts as volatile above 1e-4 Pa, a sharp switch that can itself start or stop the growth. Only this cycle's own layers lend their curves, so another cycle on this face may crowd the same fragment differently. A molecule that may lie on top of the layer takes almost no room, so one that evaporates slowly can pile up past a layer. A metal complex's saddle is raised as its reactants are, and any other by the mean of its two sides. There are no hydrogen bonds between unlike species, so NH3 and H2O are hindered too much. In 5678 of our rev-vdW-DF2 calculations of a fragment or a saddle in a layer of another, made after this rule was chosen, the mean rise was 0.52 eV, and 0.80 eV by this rule, whose mean error was 0.50 eV (77% of the rises' mean size). 40% of those layers were of O, CO, Cl or F, and 75% on pure metals. A full layer can jam, since a step's products need their whole size in it, which can give a false lack of growth. Growth can be very sensitive to those sizes: making one residue 7% smaller cut one cycle's a hundredfold, and giving fragments that differ only in H their own sizes, in place of one, moved some onsets by over 200 K, in several functionals alike. The model also assumes that H crowds only H, that bare metal atoms crowd only each other, that a co-reactant's own O, N, halogen, Si, B, Al or Zn species crowd only each other (but for O beside a halide or oxide precursor), and that all the rest crowd each other. In DFT's layers those groups do crowd each other. The assumption stands in for a real layer's defects and for reactions on top of it, so the groups' amounts can add up to more than a real face holds. One further run has a single group. Where a layer was calculated in two cells, and its lone fragment binds more strongly in the wider one than in the narrower, that gain is left out, as is any smaller repulsion."}, "checks_against_measurements": ["This model missed our pass mark against published processes (70% of each outcome right, and temperatures within 50 K, better than guessing their median and 75% in order). So did an earlier version, whose cases guided its changes. It ran at its own doses, on flat faces, and is fitted to no case, but wasn't built blind to any. Growth counted, self-limited or not, at any temperature that the paper tried, unless one foreign solid stayed favoured. The figures are rev-vdW-DF2's. Its new cases are too few for a pass. Of 6 processes that grew the metal, it grew it in 3, but all of those are just old cases with one more dose. In 6 that grew an oxide or a nitride, it grew no metal, but nothing else either. For 7 precursors, its temperatures of decomposition were a mean 219 K from the published ones (42% of the absolute temperature; +162 K with its sign), or 120 K (23%; +40 K) if their carbon can become graphite, against 85 K for guessing their median. Many of the published ones are only upper bounds, and one is disputed. On the old cases, which are no test of the changes, it grew the metal in 19 of the 24 that did (RPBE in 4, and rev-vdW-DF2 in 2 if every adsorbate crowds every other), and wrongly in 3 of the 11 that didn't. It was off by 78 K (16%; +58 K) in 18 lowest reported temperatures of growth, against 47 K for guessing, and by 267 K (50%; +255 K) in 8 of decomposition, or 126 K (24%; +37 K) with graphite, against 86 K. Temperatures outside 50 to 650 °C count as those ends, and without graphite 9 of the 15 precursors didn't decompose below 650 °C. Most of the processes that grew the metal burn the ligands of Ru, Rh or Ir, and none confirms the model's growth from a chloride, or of a silicide or an aluminide.", "Against the tabulated enthalpies of 26 whole reactions of 12 precursors (halides, carbonyls and RuO₄), for each molecule of precursor, the mean absolute error was 1.57 eV (47% of the mean size) in rev-vdW-DF2, 1.59 (47%) in r²SCAN+rVV10, 1.94 (57%) in optB88-vdW and 1.76 (52%) in RPBE. Every one was too far uphill in every method, so the methods' spread doesn't show this error. VASP repeated three of them in all but RPBE, and was a further 0.05 to 0.36 eV uphill (2% to 13% of the error). In rev-vdW-DF2, 93 differences between them of over 0.3 eV (5.1 on average) were 15% off, and 95% had the right sign. So rev-vdW-DF2 missed our pass mark (0.5 eV and 15%). For 3 that burn two precursors' ligands, the mean absolute error was 5.53 eV (8.9% of the mean size) in rev-vdW-DF2, 4.46 (7.1%) in r²SCAN+rVV10, 5.67 (9.1%) in optB88-vdW and 4.88 (7.8%) in RPBE. So rev-vdW-DF2 missed our pass mark (the same).", "Against 15 barriers of small molecules on Ru, Rh, Ir and NiAl, derived from measurements (three are those of functionals that match molecular beams, one of them RPBE), the mean absolute error was 0.41 eV (46% of the mean size) in rev-vdW-DF2, 0.50 (55%) in r²SCAN+rVV10, 0.35 (39%) in optB88-vdW and 0.16 (18%) in RPBE. On average rev-vdW-DF2 put the 7 from the gas 0.56 eV (77%) too low, the 5 splittings on the surface 0.29 eV (31%) too low and the 3 recombinations 0.28 eV (22%) too high. In rev-vdW-DF2, 29 differences between them of over 0.2 eV (0.87 on average) were 58% off, and 86% had the right sign. So rev-vdW-DF2 missed our pass mark (0.2 eV and 25%, with differences under 50% off and 85% right in sign). RPBE met it. Trends between faces are barely tested. No measured case had a halogen, a precursor or a large ligand, or was on Mo or a silicide.", "Against 9 binding energies of H, O and small molecules on Ru, Rh and Ir, derived from measurements, the mean absolute error was 0.33 eV (29% of the mean size) in rev-vdW-DF2, 0.49 (43%) in r²SCAN+rVV10, 0.33 (29%) in optB88-vdW and 0.29 (25%) in RPBE. In rev-vdW-DF2, all of them were too strong. RPBE's error is mostly that of NH₃ and two alkanes, which it binds too weakly or not at all. In rev-vdW-DF2, 7 differences between them of over 0.2 eV (0.61 on average) were 25% off, and 100% had the right sign. So rev-vdW-DF2 missed our pass mark (0.2 eV and 25%, with differences under 50% off and 85% right in sign). Trends between faces are barely tested. No measured case had a halogen, a precursor or a large ligand, or was on Mo or a compound."], "this_network": {"fragments": 84, "steps": {"with a saddle": 103, "with no saddle on their lowest proposed path": 4, "with an estimated top": 5, "dropped, since a fragment of theirs falls apart by itself": 1}, "layers": 15}, "how_steps_are_given": "Each functional's list is the reaction energy and the barrier (electronic, in eV), and log10 of the rate constant per second at 200, 300 and 400 °C. All are for the bare face, and count from reactants that lie apart, so crowding changes them. A rate is the constant times each reactant's coverage, and a landing's is for one site at its dose's pressure. The bonds and the prefactor are rev-vdW-DF2's, and the prefactor goes with the electronic barrier at 300 °C. The lists of fastest steps rank only scissions, chosen transfers and desorption, and not additions or most other reverse steps, which may be faster.", "cycle": {"simulation": "rev-vdW-DF2's at 400 °C", "outcome": "self-limited growth, off the film's composition, with solid Al2O3 favoured", "its last cycle's balance for each Ru atom, to two figures, without traces but with side reactions, which an endless supply of gas can make huge": "Ru(chd)(CO)3(g) + 0.49 AlCl3(g) → 0.44 RuAl(s) + 0.56 Ru(s) + 0.065 AlCl(g) + 0.28 chd(g) + 0.71 C6H6(g) + 3 CO(g) + 1.5 HCl(g)", "route": "One closed route along that cycle's net flows, for one unit of Ru. Others run beside it, so its net reaction needn't be the balance. On balance this route takes up no AlCl3 and H2.", "net": {"reaction": "Ru(chd)(CO)3(g) → Ru(s) + chd(g) + 3 CO(g)", "electronic energy, and free energy at 200, 300 and 400 °C with each gas at 1 bar, in eV": {"rev-vdW-DF2": [2.79, 0.48, 0.04, -0.39], "r²SCAN+rVV10": [3.02, 0.71, 0.27, -0.16], "optB88-vdW": [2.7, 0.39, -0.05, -0.48], "RPBE": [2.43, 0.12, -0.32, -0.75]}, "agreement": "The functionals disagree on the sign at 300 °C, where they differ by up to 0.59 eV, or 347% of its mean size.", "by_other_methods": {"about": "Enthalpy at 298 K, partly from measurement. The gases and the solid's free atoms are in each method, in Gaussians, with rev-vdW-DF2's vibrations. The atoms condense by their elements' measured enthalpies of sublimation (CRC Handbook, 2000), and a compound forms from its elements in rev-vdW-DF2. It has no spin–orbit coupling, whose lowering of a heavy atom would put deposition further downhill. No rate or simulation uses it. Against the tabulated enthalpies of 12 reductions of gaseous halides and oxides by H₂, the mean absolute error was 0.46 eV (20% of the mean size) in ωB97M-V, 0.55 (23%) in ωB97M(2) and 0.35 (15%) in CCSD(T). So ωB97M-V missed our pass mark (0.5 eV and 15%). On the 26 reactions by which the slabs' methods were checked, the mean absolute error was 0.72 eV (21% of the mean size) in ωB97M-V, 0.85 (25%) in ωB97M(2) and 0.32 (9.4%) in CCSD(T). On the 3 that burn ligands, the mean absolute error was 1.68 eV (2.7% of the mean size) in ωB97M-V, 1.68 (2.7%) in ωB97M(2) and 0.32 (2.1%) in CCSD(T) (on the 1 that gave a value). No scored case had Rh or Ir.", "enthalpy_at_25_°C_eV": {"CCSD(T)": 1.8, "ωB97M-V": 1.26, "ωB97M(2)": 2.26}}}, "doses": [{"dose": "Ru(chd)(CO)3", "sum": "Ru(chd)(CO)3(g) → Ru(CO)2* + chd(g) + CO(g)", "steps": [{"step": "Ru(chd)(CO)3(g) → Ru(chd)(CO)3*", "rev-vdW-DF2": [-1.51, 0.0, 3.7, 3.7, 3.6], "r²SCAN+rVV10": [-1.51, 0.0, 3.7, 3.7, 3.6], "optB88-vdW": [-1.68, 0.0, 3.7, 3.7, 3.6], "RPBE": [0.05, 0.05, -3.4, -3.2, -3.1]}, {"step": "Ru(chd)(CO)3* → Ru(chd)(CO)2* + CO*", "note": "Its top is the highest of several saddles.", "rev-vdW-DF2": [-1.05, 0.59, 5.8, 6.8, 7.6], "r²SCAN+rVV10": [-1.01, 0.61, 5.6, 6.6, 7.4], "optB88-vdW": [-0.98, 0.63, 5.4, 6.5, 7.3], "RPBE": [-1.18, 0.87, 2.8, 4.4, 5.5], "bonds_at_the_saddle": "Ru–C 2.83 Å", "log10_prefactor": 12.0}, {"step": "Ru(chd)(CO)2* → Ru(CO)2* + chd*", "note": "Its lowest proposed path had no saddle. Any further barrier is the height of a pose on that path over the lowest one.", "rev-vdW-DF2": [-0.31, 0.77, 6.3, 7.7, 8.7], "r²SCAN+rVV10": [-0.04, 0.98, 4.0, 5.8, 7.0], "optB88-vdW": [-0.43, 0.62, 7.9, 8.9, 9.7], "RPBE": [-0.56, 0.61, 8.0, 9.1, 9.8], "log10_prefactor": 14.4}, {"step": "chd* → chd(g)", "rev-vdW-DF2": [1.75, 1.75, -0.1, 3.1, 5.3], "r²SCAN+rVV10": [1.69, 1.69, 0.6, 3.7, 5.8], "optB88-vdW": [1.82, 1.82, -0.8, 2.5, 4.8], "RPBE": [0.72, 0.72, 10.9, 12.2, 13.0], "log10_prefactor": 18.5}, {"step": "CO* → CO(g)", "rev-vdW-DF2": [0.86, 0.86, 6.8, 8.2, 9.2], "r²SCAN+rVV10": [0.86, 0.86, 6.7, 8.2, 9.1], "optB88-vdW": [0.88, 0.88, 6.6, 8.0, 9.0], "RPBE": [0.59, 0.59, 9.6, 10.5, 11.1], "log10_prefactor": 15.7}]}, {"dose": "H2", "sum": "Ru(CO)2* → Ru(s) + 2 CO(g)", "steps": [{"step": "Ru(CO)2* → Ru(CO)* + CO*", "rev-vdW-DF2": [1.45, 2.0, -8.7, -5.1, -2.5], "r²SCAN+rVV10": [1.65, 2.22, -11.1, -7.0, -4.2], "optB88-vdW": [1.36, 1.98, -8.6, -5.0, -2.4], "RPBE": [1.35, 2.21, -11.0, -7.0, -4.1], "bonds_at_the_saddle": "Ru–C 3.40 Å", "log10_prefactor": 12.5}, {"step": "Ru(CO)* → Ru* + CO*", "rev-vdW-DF2": [1.42, 1.91, -8.1, -4.6, -2.2], "r²SCAN+rVV10": [1.49, 1.99, -9.0, -5.4, -2.8], "optB88-vdW": [1.35, 1.91, -8.1, -4.6, -2.2], "RPBE": [1.37, 2.17, -10.9, -7.0, -4.2], "bonds_at_the_saddle": "Ru–C 3.42 Å", "log10_prefactor": 12.2}, {"step": "CO* → CO(g)", "times": "2", "values": "as above"}, {"step": "Ru* → Ru(s)", "reaction_energy_eV": {"rev-vdW-DF2": -1.54, "r²SCAN+rVV10": -1.83, "optB88-vdW": -1.37, "RPBE": -1.11}}]}]}, "competing_reactions": {"fastest_steps_of_each_reactant_and_ligand": {"Ru(chd)(CO)3*": [{"step": "Ru(chd)(CO)3* → Ru(chd)(CO)2* + CO*", "values": "as above"}, {"step": "Ru(chd)(CO)3* → Ru(cyclo[CH2CHCHCHCHCH])(CO)3* + H*", "rev-vdW-DF2": [-0.2, 0.97, 5.1, 6.7, 7.8], "r²SCAN+rVV10": [0.09, 1.05, 4.3, 6.0, 7.2], "optB88-vdW": [-0.24, 0.98, 5.0, 6.6, 7.7], "RPBE": [-0.09, 0.93, 5.5, 7.0, 8.1], "bonds_at_the_saddle": "C–H 1.65 Å", "log10_prefactor": 15.2}, {"step": "Ru(chd)(CO)3* → Ru(chd)(CO)3(g)", "rev-vdW-DF2": [1.51, 1.51, 3.4, 6.2, 8.1], "r²SCAN+rVV10": [1.51, 1.51, 3.4, 6.2, 8.1], "optB88-vdW": [1.68, 1.68, 1.6, 4.7, 6.8], "RPBE": [-0.05, 0.0, 13.0, 13.1, 13.1], "log10_prefactor": 19.5}], "AlCl3*": [{"step": "AlCl3* → AlCl2* + Cl*", "note": "Its lowest proposed path had no saddle. Any further barrier is the height of a pose on that path over the lowest one.", "rev-vdW-DF2": [0.51, 0.57, 7.9, 9.0, 9.8], "r²SCAN+rVV10": [0.65, 0.69, 6.6, 8.0, 8.9], "optB88-vdW": [0.47, 0.54, 8.1, 9.2, 10.0], "RPBE": [0.34, 0.51, 8.5, 9.5, 10.2], "log10_prefactor": 14.0}, {"step": "AlCl3* → AlCl3(g)", "rev-vdW-DF2": [2.54, 2.54, -9.3, -4.8, -1.6], "r²SCAN+rVV10": [2.66, 2.66, -10.5, -5.8, -2.5], "optB88-vdW": [2.57, 2.57, -9.6, -5.0, -1.9], "RPBE": [1.67, 1.67, 0.0, 2.9, 4.9], "log10_prefactor": 17.6}], "H2*": [{"step": "H2* → H2(g)", "rev-vdW-DF2": [0.05, 0.05, 11.7, 11.7, 11.6], "r²SCAN+rVV10": [0.04, 0.04, 11.8, 11.7, 11.6], "optB88-vdW": [0.06, 0.06, 11.6, 11.6, 11.5], "RPBE": [-0.01, 0.0, 12.3, 12.1, 12.0], "log10_prefactor": 12.1}, {"step": "H2* → 2 H*", "rev-vdW-DF2": [-0.34, 0.86, 1.5, 2.9, 3.9], "r²SCAN+rVV10": [-0.15, 0.84, 1.6, 3.0, 4.0], "optB88-vdW": [-0.44, 0.91, 0.9, 2.4, 3.4], "RPBE": [-0.33, 0.98, 0.2, 1.8, 3.0], "bonds_at_the_saddle": "H–H 1.11 Å", "log10_prefactor": 10.4}], "chd*": [{"step": "chd* → cyclo[CH2CHCHCHCHCH]* + H*", "rev-vdW-DF2": [0.14, 1.09, 3.0, 4.9, 6.2], "r²SCAN+rVV10": [0.38, 1.2, 1.8, 3.9, 5.4], "optB88-vdW": [0.06, 1.07, 3.3, 5.1, 6.4], "RPBE": [0.17, 1.1, 2.9, 4.8, 6.1], "bonds_at_the_saddle": "C–H 1.85 Å", "log10_prefactor": 14.5}, {"step": "chd* → chd(g)", "values": "as above"}], "CO*": [{"step": "CO* → CO(g)", "values": "as above"}, {"step": "CO* → C* + O*", "rev-vdW-DF2": [-0.47, 0.68, 4.5, 5.7, 6.5], "r²SCAN+rVV10": [-0.29, 0.87, 2.5, 4.0, 5.1], "optB88-vdW": [-0.59, 0.61, 5.3, 6.3, 7.0], "RPBE": [-0.27, 1.0, 1.1, 2.9, 4.1], "bonds_at_the_saddle": "C–O 2.13 Å", "log10_prefactor": 11.7}]}, "the_precursor_alone": {"about": "One dose and purge of the precursor on the clean face at 400 °C, in rev-vdW-DF2's simulation.", "gases_given_off_less_taken_up_per_nm2": {"Ru(chd)(CO)3(g)": -3.6, "CO(g)": 3.3, "C6H6(g)": 3.0, "H2(g)": 2.4, "chd(g)": 0.58, "CH3(g)": 0.29, "CH4(g)": 0.043}, "left_on_each_nm2": {"Ru(CO)2*": 3.5, "O*": 0.37, "Ru(CO)*": 0.069}, "one_of_its_routes": "Ru(chd)(CO)3(g) → Ru(CO)2* + C6H6(g) + CO(g) + H2(g)", "steps": [{"step": "Ru(chd)(CO)3(g) → Ru(chd)(CO)3*", "values": "as above"}, {"step": "Ru(chd)(CO)3* → Ru(cyclo[CH2CHCHCHCHCH])(CO)3* + H*", "values": "as above"}, {"step": "Ru(cyclo[CH2CHCHCHCHCH])(CO)3* → Ru(CO)3* + cyclo[CH2CHCHCHCHCH]*", "rev-vdW-DF2": [-1.98, 0.07, 12.1, 12.3, 12.4], "r²SCAN+rVV10": [-1.94, 0.07, 12.1, 12.3, 12.4], "optB88-vdW": [-1.98, 0.06, 12.2, 12.3, 12.4], "RPBE": [-2.31, 0.02, 12.6, 12.7, 12.7], "bonds_at_the_saddle": "Ru–C 2.73 Å", "log10_prefactor": 12.9}, {"step": "cyclo[CH2CHCHCHCHCH]* → C6H6* + H*", "rev-vdW-DF2": [-0.07, 0.96, 4.8, 6.6, 7.8], "r²SCAN+rVV10": [-0.02, 0.88, 5.7, 7.2, 8.3], "optB88-vdW": [-0.11, 0.94, 5.0, 6.7, 7.8], "RPBE": [-0.12, 0.84, 6.1, 7.6, 8.6], "bonds_at_the_saddle": "C–H 1.70 Å", "log10_prefactor": 15.0}, {"step": "C6H6* → C6H6(g)", "rev-vdW-DF2": [1.11, 1.11, 5.1, 7.1, 8.5], "r²SCAN+rVV10": [1.0, 1.0, 6.4, 8.2, 9.4], "optB88-vdW": [1.15, 1.15, 4.8, 6.8, 8.3], "RPBE": [0.08, 0.08, 13.0, 13.1, 13.1], "log10_prefactor": 16.9}, {"step": "Ru(CO)3* → Ru(CO)2* + CO*", "rev-vdW-DF2": [0.96, 1.55, -3.7, -0.9, 1.1], "r²SCAN+rVV10": [1.18, 1.76, -6.0, -2.8, -0.6], "optB88-vdW": [0.87, 1.52, -3.4, -0.7, 1.2], "RPBE": [0.83, 1.77, -6.1, -2.9, -0.6], "bonds_at_the_saddle": "Ru–C 3.48 Å", "log10_prefactor": 12.7}, {"step": "CO* → CO(g)", "values": "as above"}, {"step": "2 H* → H2*", "rev-vdW-DF2": [0.34, 1.19, 0.7, 2.8, 4.3], "r²SCAN+rVV10": [0.15, 1.0, 2.8, 4.5, 5.8], "optB88-vdW": [0.44, 1.35, -1.0, 1.4, 3.2], "RPBE": [0.33, 1.31, -0.6, 1.8, 3.5], "bonds_at_the_saddle": "H–H 1.11 Å", "log10_prefactor": 13.3}, {"step": "H2* → H2(g)", "values": "as above"}]}, "by_thermodynamics": {"about": "Each reactant's most favourable overall reaction by itself or with the film, whatever its rate, among the calculated solids and this network's gases, by rev-vdW-DF2's free energy at 300 °C.", "Ru(chd)(CO)3": {"reaction": "2 RuAl(s) + Ru(chd)(CO)3(g) → Al2O3(s) + 3 Ru(s) + 7 C(s) + 2 CH4(g)", "electronic energy, and free energy at 200, 300 and 400 °C with each gas at 1 bar, in eV": {"rev-vdW-DF2": [-11.37, -11.2, -11.16, -11.09], "r²SCAN+rVV10": [-12.07, -11.9, -11.85, -11.79], "optB88-vdW": [-11.87, -11.71, -11.66, -11.59], "RPBE": [-8.23, -8.06, -8.02, -7.95]}, "agreement": "The functionals agree on the sign at 300 °C, where they differ by up to 3.83 eV, or 36% of its mean size."}, "AlCl3": {"reaction": "AlCl3(g) → 1/2 [AlCl3]2(g)", "electronic energy, and free energy at 200, 300 and 400 °C with each gas at 1 bar, in eV": {"rev-vdW-DF2": [-0.63, -0.22, -0.14, -0.06], "r²SCAN+rVV10": [-0.72, -0.3, -0.23, -0.15], "optB88-vdW": [-0.65, -0.24, -0.16, -0.08], "RPBE": [-0.46, -0.05, 0.03, 0.11]}, "agreement": "The functionals disagree on the sign at 300 °C, where they differ by up to 0.26 eV, or 186% of its mean size."}, "H2": "none"}, "decomposition_in_the_gas": {"method": "Single points in Gaussian bases in our DFT code, on PBE0-D3(BJ) structures, for the single steps that a search with the learned potential OrbMol-v2 found likeliest. Saddles have transition-state theory's rates, and bonds that break without one a ceiling, from rejoining at every collision. The rates are for 10 Pa of the vapour in 100 Pa of N2, and are forward ones alone, so less is lost where the products rejoin. Surfaces, chains and routes of several steps aren't counted, and can be far faster. Against 5 measured rates of silanes' and aluminium alkyls' eliminations at high pressure, the rates were off by a mean factor of 18.1 in ωB97M-V, 19.8 in PBE0-D3(BJ) and 86.0 in r²SCAN-D4. As free-energy barriers, in ωB97M-V, 8 differences between them of over 0.2 eV (0.68 on average) were 29% off, and 100% had the right sign. So ωB97M-V missed our pass mark (tenfold, with differences under 50% off and 85% right in sign). No transition metal's rate was checked, nor the slowing at low pressure. These rates aren't in the simulation.", "Ru(chd)(CO)3": {"fastest_at_400_°C": "Ru(chd)(CO)3 → Ru(chd)(CO)2 + CO", "doubts": ["A cyclic diene can pass its hydrogens to the metal and on to another ligand, or lose them as H2, in several steps, which the total lacks."], "log10 of a ceiling on the calculated channels' forward rate per second at 200, 300 and 400 °C": {"ωB97M-V": [0.9, 4.0, 5.7], "PBE0-D3(BJ)": [-1.1, 2.3, 4.6], "r²SCAN-D4": [-1.6, 1.9, 4.3], "ωB97M(2)": [-0.6, 2.7, 4.9], "CCSD(T)": [0.6, 3.7, 5.6]}}, "AlCl3": {"fastest_at_400_°C": "AlCl3 → AlCl2 + Cl", "log10 of a ceiling on the calculated channels' forward rate per second at 200, 300 and 400 °C": {"ωB97M-V": [-40.4, -30.4, -24.0], "PBE0-D3(BJ)": [-38.6, -28.8, -22.6], "r²SCAN-D4": [-38.8, -29.1, -22.9], "ωB97M(2)": [-39.3, -29.6, -23.4], "CCSD(T)": [-39.3, -29.6, -23.4]}, "notes_on_the_results": {"doubts": ["The splitting of Al2Cl6 isn't counted as decomposition. In ωB97M-V, 0.134% of the formula units in 10 Pa are single AlCl3 at 100 °C, and 99.8% at 400 °C. The total lacks their reactions with each other, and the oligomers' own channels."]}}, "H2": {"fastest_at_400_°C": "H2 → 2 H", "log10 of a ceiling on the calculated channels' forward rate per second at 200, 300 and 400 °C": {"ωB97M-V": [-39.8, -31.6, -25.8], "PBE0-D3(BJ)": [-38.0, -30.1, -24.5], "r²SCAN-D4": [-39.4, -31.3, -25.6], "ωB97M(2)": [-39.8, -31.6, -25.8], "CCSD(T)": [-40.2, -31.9, -26.1]}}}}, "simulated_growth": {"about": "Simulated every 25 °C. Growth is the metal's atoms a nm² in the last cycle, and counts from 0.15. It's unlimited, as in chemical vapour deposition, if it's over 30 or if a dose of the precursor by itself still deposits over a quarter as much after 200 to 1,900 s of it, on the shared steps, which lack any traps or routes that this cycle's add. That deposit may then still be changing, by tenfold or more. What one reactant deposits otherwise is named at about that share, and etching is a net loss of the metal. Such rates assume an endless supply of gas. Self-limited growth needn't be saturated, since the cycle may clear the residues that stop a reactant by itself. A window is where growth is self-limited, the metal's share of the deposit is within 9 at.% of the film's, the precursor doesn't go on depositing with its residues, and no foreign solid is named. One is named only if it's favoured at the end of every dose (in unlimited growth, of the precursor's), among the elements and the incomplete set of compounds, nearly all binary, that were calculated. The face also has to hold over one atom a nm² of each of its foreign elements, even if only in whole ligands, so a solid may be favoured within a window too. Of several, the one that gains most for each of its atoms is named, though another may be more stable. All four functionals put every checked deposition from a halide, a carbonyl or RuO4 too far uphill, by about half of its enthalpy's mean size, so a lack of growth, or etching, may be false even where they agree.", "doubt": "Any metal from the precursor by itself grows at this compound face's rates, though it would soon cover the face, so such growth may be false. The precursor's carbon has no sink in the model's main runs, so any that stays shuts the face, and limits the growth by assumption. A lack of deposition by the precursor alone, or a window's upper end, is therefore no sign that it's stable. In the other limit, if its carbon can also become graphite with no barrier, which may be too easy, the precursor alone first goes on depositing at 425 °C in rev-vdW-DF2. Only bare C atoms and chains become graphite, so any other fragments can jam the face, and delay that by over 100 K.", "rev-vdW-DF2": {"outcomes": {"50 to 200 °C": "no growth of RuAl, with solid C favoured", "225 to 375 °C": "no growth of RuAl, with solid Al2O3 favoured", "400 to 425 °C": "self-limited growth, off the film's composition, with solid Al2O3 favoured", "450 to 475 °C": "unlimited growth, off the film's composition, with solid Al2O3 favoured", "500 to 650 °C": "unlimited growth, off the film's composition, with solid C favoured"}, "°C": [100, 150, 200, 250, 300, 350, 400], "Ru in a cycle": [0, 0, 0, 0, 0, 0.017], "Al in a cycle": [0, 0, 0, -0.0086, -0.0078, 0.016, 0.12], "Ru from the precursor alone, with no sink for its carbon": [0, 0, 0, 0, 0, 0, 0.054], "Ru from the precursor alone, if its residues can form solids, and its carbon graphite, with no barrier": [0, 0, 0, 0, 0, 0, 0.054], "where_the_film_loses_almost_only_Al,_which_can't_last": "250 to 300 °C", "C left in broken ligands by its first dose": [0], "at_375_°C_where_the_cycles_give_no_growth": {"most_limiting_step": "Ru(CO)2* → Ru(CO)* + CO*, in the dose and purge of AlCl3. Its barrier on the bare face is 2.00 eV. Made ten times faster both ways, it raises the growth a few cycles later from 0.079 to 0.22, the most of 20 tried that pile up no residue. Over the last 20 of 200 more cycles the mean growth is 0.24 with that haste, and 0.079 without."}}, "r²SCAN+rVV10": {"outcomes": {"50 to 250 °C": "no growth of RuAl, with solid C favoured", "275 to 450 °C": "no growth of RuAl, with solid Al2O3 favoured", "475 °C": "self-limited growth, with solid Al2O3 favoured", "500 °C": "self-limited growth, with solid C favoured", "525 °C": "unlimited growth, with solid C favoured", "550 to 650 °C": "unlimited growth, off the film's composition, with solid C favoured"}, "°C": [100, 150, 200, 250, 300, 350, 400], "Ru in a cycle": [0, 0, 0, 0, 0, 0, 0.0088], "Al in a cycle": [0, 0, 0, 0, 0, 0.0073, 0.023], "Ru from the precursor alone, with no sink for its carbon": [0, 0, 0, 0, 0, 0, 0], "Ru from the precursor alone, if its residues can form solids, and its carbon graphite, with no barrier": [0, 0, 0, 0, 0, 0, 0], "C left in broken ligands by its first dose": [0, 0], "at_400_°C_where_the_cycles_give_no_growth": {"left_on_each_nm2": {"Ru(CO)2*": 3.5, "Cl*": 3.5, "Ru(CO)*": 0.16, "O*": 0.086}, "most_limiting_step": "Ru(CO)2* → Ru(CO)* + CO*, in the dose and purge of AlCl3. Its barrier on the bare face is 2.22 eV. Made ten times faster both ways, it raises the growth a few cycles later from 0.0088 to 0.034, the most of 19 tried that pile up no residue. Over the last 20 of 200 more cycles the mean growth is 0.068 with that haste, and 0.0089 without."}}, "optB88-vdW": {"outcomes": {"50 to 200 °C": "no growth of RuAl, with solid C favoured", "225 to 375 °C": "no growth of RuAl, with solid Al2O3 favoured", "400 to 425 °C": "self-limited growth, off the film's composition, with solid Al2O3 favoured", "450 to 650 °C": "unlimited growth, off the film's composition, with solid C favoured"}, "°C": [100, 150, 200, 250, 300, 350, 400], "Ru in a cycle": [0, 0, 0, 0, 0, 0.021, 0.33], "Al in a cycle": [0, 0, 0, -0.0064, 0, 0.0063, 0.015], "Ru from the precursor alone, with no sink for its carbon": [0, 0, 0, 0, 0, 0, 0.065], "Ru from the precursor alone, if its residues can form solids, and its carbon graphite, with no barrier": [0, 0, 0, 0, 0, 0, 0.065], "still_changing_in_the_last_cycle": "275 and 450 to 475 °C", "where_the_film_loses_almost_only_Al,_which_can't_last": "250 °C", "C left in broken ligands by its first dose": [0], "at_375_°C_where_the_cycles_give_no_growth": {"most_limiting_step": "Ru(CO)2* → Ru(CO)* + CO*, in the dose and purge of AlCl3. Its barrier on the bare face is 1.98 eV. Made ten times faster both ways, it raises the growth a few cycles later from 0.095 to 0.24, the most of 19 tried that pile up no residue. Over the last 20 of 200 more cycles the mean growth is 0.25 with that haste, and 0.095 without."}}, "RPBE": {"°C": [100, 150, 200, 250, 300, 350, 400], "Ru in a cycle": [0, 0, 0, 0, 0, 0, 0], "Al in a cycle": [0, 0, 0, 0, 0, 0, -0.044], "Ru from the precursor alone, with no sink for its carbon": [0, 0, 0, 0, 0, 0, 0], "Ru from the precursor alone, if its residues can form solids, and its carbon graphite, with no barrier": [0, 0, 0, 0, 0, 0, 0], "still_changing_in_the_last_cycle": "425 °C", "where_the_film_loses_almost_only_Al,_which_can't_last": "375 to 400 °C", "C left in broken ligands by its first dose": [0, 0, 0, 0, 0, 0, 0], "at_400_°C_where_the_cycles_give_no_growth": {"most_limiting_step": "None was confirmed. Making H2* → 2 H* ten times faster both ways raises the growth a few cycles later from -8.5e-06 to 0.00026, the most of 8 tried that pile up no residue, but that gain fades. Over the last 20 of 200 more cycles the mean growth is 5.1e-08 with that haste, and -1.2e-06 without. No other step was followed so long."}}, "rev-vdW-DF2, if every adsorbate crowds every other": {"50 to 175 °C": "no growth of RuAl, with solid C favoured", "200 to 375 °C": "no growth of RuAl, with solid Al2O3 favoured", "400 to 450 °C": "no growth of RuAl", "475 °C": "unlimited growth, off the film's composition", "500 to 525 °C": "no growth of RuAl", "550 to 650 °C": "unlimited growth, off the film's composition, with solid C favoured"}, "rev-vdW-DF2, if a metal atom can join or leave the film with one halogen, as at a kink": {"50 to 200 °C": "no growth of RuAl, with solid C favoured", "225 to 375 °C": "no growth of RuAl, with solid Al2O3 favoured", "400 to 425 °C": "self-limited growth, off the film's composition, with solid Al2O3 favoured", "450 to 475 °C": "unlimited growth, off the film's composition, with solid Al2O3 favoured", "500 to 650 °C": "unlimited growth, off the film's composition, with solid C favoured"}}, "one_simulated_cycle": {"about": "Cycle 100 of rev-vdW-DF2's simulation at 400 °C, on each nm². Only the largest amounts are given.", "doses": [{"dose": "Ru(chd)(CO)3", "gases_given_off_less_taken_up": {"CO(g)": 0.38, "Ru(chd)(CO)3(g)": -0.28, "C6H6(g)": 0.2, "H2(g)": 0.18, "chd(g)": 0.079, "HCl(g)": 0.029, "AlCl3(g)": 0.02}, "left_after_its_purge": {"Cl*": 5.8, "Ru(CO)2*": 2.7, "Ru(CO)*": 1.2, "O*": 0.35}, "change_in_solids": {"Ru(s)": 0.072, "RuAl(s)": -0.021}}, {"dose": "AlCl3", "gases_given_off_less_taken_up": {"AlCl3(g)": -0.3, "CO(g)": 0.23, "AlCl(g)": 0.018}, "left_after_its_purge": {"Cl*": 6.7, "Ru(CO)2*": 2.6, "Ru(CO)*": 1.2, "O*": 0.35}, "change_in_solids": {"RuAl(s)": 0.29, "Ru(s)": -0.18}}, {"dose": "H2", "gases_given_off_less_taken_up": {"HCl(g)": 0.38, "CO(g)": 0.22, "H2(g)": -0.19, "AlCl3(g)": 0.15}, "left_after_its_purge": {"Cl*": 5.9, "Ru(CO)2*": 2.5, "Ru(CO)*": 1.2, "O*": 0.35}, "change_in_solids": {"Ru(s)": 0.26, "RuAl(s)": -0.15}}]}, "simulated_window_up_to_400_°C": {"rev-vdW-DF2": "none", "r²SCAN+rVV10": "none", "optB88-vdW": "none", "RPBE": "none", "agreement": "No functional has one.", "rev-vdW-DF2, if every adsorbate crowds every other": "none", "rev-vdW-DF2, if a metal atom can join or leave the film with one halogen, as at a kink": "none", "self-limited growth, without the window's other conditions": {"rev-vdW-DF2": "400 °C", "r²SCAN+rVV10": "none", "optB88-vdW": "400 °C", "RPBE": "none"}}}